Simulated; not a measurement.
{"material": "amorphous Fe₅₆Ni₂₇B₁₇", "nominal_atomic_percent": {"B": 17.0, "Fe": 56.0, "Ni": 27.0}, "how_its_cells_were_made": "The learned potential PET-OMat-S 1.0 cooled 4 melts of about 100 atoms (starting temperature 2600 to 2900 K) at 71 to 80 K/ps, with its pressure corrected to DFT's, to 45% of their starting temperature, and then to 300 K in a few ps. VASP, in r²SCAN at one k-point, with collinear spin from a ferromagnetic start, then relaxed each glass's atoms and volume at 0 K. So fast a quench leaves more disorder than a real glass has, and the composition may really crystallise or unmix.", "cell": "Number 3 of 4. One cell's values scatter about the glass's.", "atoms_in_the_cell": {"B": 16, "Fe": 54, "Ni": 26}, "structure": {"method": "A learned potential's quench, relaxed in r²SCAN by VASP.", "cubic_cell_side_angstrom": 10.035, "positions_angstrom": {"B": [[5.12, 5.84, 1.09], [4.47, 4.43, 8.61], [2.78, 1.86, 6.14], [7.62, 7.32, 1.82], [4.42, 4.15, 4.62], [7.43, 7.92, 6.71], [3.53, 6.58, 6.28], [2.12, 1.71, 8.52], [6.98, 1.61, 5.23], [2.44, 2.96, 9.83], [3.49, 0.67, 5.05], [1.47, 6.27, 1.44], [7.23, 2.78, 9.16], [9.21, 4.02, 5.81], [9.74, 1.28, 3.63], [5.1, 2.27, 1.63]], "Fe": [[1.57, 1.14, 2.63], [3.46, 6.98, 1.95], [7.01, 3.45, 6.1], [3.07, 4.98, 0.34], [2.23, 9.65, 6.59], [3.15, 2.78, 1.73], [7.22, 6.17, 0.28], [6.68, 4.94, 8.3], [3.54, 9.79, 1.25], [0.43, 5.8, 9.71], [4.57, 4.53, 2.59], [8.25, 3.93, 4.0], [9.28, 2.57, 1.95], [4.09, 6.43, 4.31], [5.59, 8.09, 0.94], [7.83, 5.71, 6.23], [6.33, 0.66, 9.39], [7.81, 8.99, 0.39], [0.83, 3.53, 8.82], [5.54, 6.91, 6.78], [9.58, 7.47, 1.31], [5.96, 9.55, 6.95], [7.89, 9.65, 5.37], [1.1, 1.39, 0.36], [8.81, 3.49, 7.75], [8.39, 9.33, 8.0], [8.59, 4.13, 0.08], [4.72, 6.38, 9.22], [3.13, 3.2, 7.69], [2.31, 7.46, 9.86], [0.62, 3.25, 3.87], [6.42, 7.79, 4.82], [5.88, 2.76, 3.6], [1.1, 3.16, 6.38], [2.56, 5.6, 7.95], [1.45, 8.86, 1.6], [7.45, 8.95, 2.95], [7.04, 4.55, 2.13], [9.61, 5.23, 2.27], [9.94, 9.12, 3.83], [2.48, 4.91, 5.49], [4.76, 4.74, 6.56], [3.99, 1.63, 9.76], [5.55, 3.98, 0.27], [4.14, 8.61, 5.52], [7.56, 1.42, 7.35], [0.06, 9.17, 9.63], [4.89, 2.31, 5.77], [2.23, 4.96, 3.03], [10.01, 9.69, 6.26], [8.38, 6.71, 3.73], [6.52, 7.91, 8.67], [0.27, 5.46, 7.12], [8.68, 6.84, 8.43]], "Ni": [[4.53, 9.16, 9.19], [5.94, 0.37, 1.78], [6.2, 5.2, 4.54], [2.24, 9.78, 9.0], [4.78, 8.67, 3.13], [3.37, 7.91, 7.7], [7.05, 2.31, 1.15], [6.01, 6.64, 2.69], [9.29, 7.52, 5.95], [2.98, 2.8, 4.24], [9.05, 1.97, 5.47], [0.89, 7.81, 7.87], [4.05, 1.02, 3.13], [0.18, 5.46, 4.77], [5.67, 0.26, 4.61], [8.73, 1.44, 9.68], [1.31, 1.07, 4.95], [4.0, 0.82, 7.49], [1.08, 3.8, 1.19], [1.77, 7.34, 5.63], [7.76, 1.26, 3.39], [2.47, 9.16, 3.85], [9.35, 0.18, 1.78], [5.54, 2.73, 8.08], [1.14, 7.1, 3.28], [0.25, 1.21, 7.92]]}}, "density": {"method": "The volume that VASP's r²SCAN gave after the learned potential's quench.", "known_error": "Against 31 measured amorphous metals it was 3% high on average, and its root-mean-square error in a change was 9%.", "g_per_cm3": 7.75}}